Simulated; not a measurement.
{"step": "Al(CH3CH(CH2)CH3)(EtCp)* → Al(EtCp)* + CH3CH(CH2)CH3*", "abbreviations": {"CH3CH(CH2)CH3": "isobutyl, C4H9", "EtCp": "ethylcyclopentadienyl, C7H9"}, "face": "NiAl(110)", "about": "Part of a network of reactions for the thermal atomic layer deposition of NiAl on itself. The slab was cut from the crystal at rev-vdW-DF2's lattice (a = 2.881 Å), and is 6.2 Å thick, with its lowest 50% of atoms held and Al and Ni outermost. In rev-vdW-DF2 it had the lowest surface energy of 8 endings of 5 low-index faces that aren't polar, each in its smallest cell, at chemical potentials midway between those of the film's equilibria with its two neighbouring solids. In rev-vdW-DF2's tests of this slab with Cl, CO and an adatom, a finer k-mesh than the energies' moved an energy of adsorption by up to 0.02 eV (1.2%), a wider cell (where the site was the same) by 0.01 eV (1.1%), and more held layers by 0.04 eV (2.9%), where the percentages are of those energies' mean size.", "method": "Plane-wave PAW DFT in our DFT code. rev-vdW-DF2 made the structures and vibrations, from starts that learned potentials proposed, and r²SCAN+rVV10, optB88-vdW and RPBE are single points on those structures. optB88-vdW is close kin to rev-vdW-DF2, so their agreement shows little, and RPBE has no dispersion, so it binds large fragments too weakly. A star marks what is adsorbed. Each fragment is alone in its cell on a clean face, where a film that grows is crowded and rough. Energies are electronic, with no zero-point energy unless they say so. The slab is Al56Ni56, with its lowest 56 atoms held, in a cell of 1.64 nm² by 25 Å, with a dipole correction. Its k-mesh is 2×2 shifted for structures and 3×3 for energies, which are extrapolated from a Gaussian smearing of 0.2 eV. Each energy had a search for lower electronic states. rev-vdW-DF2's also tested for a magnet, and the other methods have spin only where it found one. Wavenumbers are with the slab held still, so by the reduced mass the stretch of a bond to one of its atoms is too low, by up to about half where that atom is much the lighter. Reactants and products are each at their lowest found, and apart, from runs that aren't among those timed here. Atoms count as bonded within 1.22 times the sum of their covalent radii plus 0.1 Å, and hollows of different stacking aren't told apart.", "search": "The learned potential PET-MAD began 18 scans and 40 guesses with the bonds half made, and refined the lowest, which it also tried at 24 other places. Another learned potential climbed from 32 copies of the lowest tops. DFT tried 3 of the lowest paths, and a lower one may exist. Moves between sites and conformers are taken to be faster than the step. One calculator jumped between all these structures, which is the likely cause of any warning on its trajectory's energy.", "known_errors": ["Against 15 barriers of small molecules on Ru, Rh, Ir and NiAl, derived from measurements (three are those of functionals that match molecular beams, one of them RPBE), the mean absolute error was 0.41 eV (46% of the mean size) in rev-vdW-DF2, 0.50 (55%) in r²SCAN+rVV10, 0.35 (39%) in optB88-vdW and 0.16 (18%) in RPBE. On average rev-vdW-DF2 put the 7 from the gas 0.56 eV (77%) too low, the 5 splittings on the surface 0.29 eV (31%) too low and the 3 recombinations 0.28 eV (22%) too high. In rev-vdW-DF2, 29 differences between them of over 0.2 eV (0.87 on average) were 58% off, and 86% had the right sign. So rev-vdW-DF2 missed our pass mark (0.2 eV and 25%, with differences under 50% off and 85% right in sign). RPBE met it. Trends between faces are barely tested. No measured case had a halogen, a precursor or a large ligand, or was on Mo or a silicide.", "In all 26 whole reactions that were checked against tabulated enthalpies (of metal halides, carbonyls and RuO₄), all four methods put the way from the gaseous precursor to the film too far uphill, by a mean 1.6 to 1.9 eV a molecule (47% to 57% of the mean size). Their spread doesn't show this error, and how it's shared among the steps is unknown.", "A random 162 steps were searched again on PET-MAD alone, about three times as hard and from another seed. In rev-vdW-DF2 its top was over 0.1 eV lower (about 14% of a typical barrier) in 24, and that much higher in 11. Only 10 of the lower ones were converged saddles that lead to the products, and those were at most 0.5 eV lower.", "As a test of the program alone, VASP made r²SCAN+rVV10 single points on the same structures for 1099 steps of smaller fragments without spin. Its barriers differed from our DFT code's by a mean 0.004 eV (0.6% of their mean size), and by at most 0.03."], "outcome": "The top is a saddle that was converged on DFT's forces, with a negative curvature along its mode. DFT relaxations from its two sides gave the structures before and after it. Those could stop at 0.05 eV/Å, so either may be a shelf and no true minimum.", "top_above_the_reactants_eV": {"rev-vdW-DF2": 0.36, "r²SCAN+rVV10": 0.31, "optB88-vdW": 0.39, "RPBE": 0.41, "range": "0.10 eV, 27% of their mean size (0.08 eV without RPBE)"}, "reaction_energy_eV": {"rev-vdW-DF2": -0.08, "r²SCAN+rVV10": -0.28, "optB88-vdW": 0.02, "RPBE": -0.27, "range": "0.30 eV, 185% of their mean size (0.30 eV without RPBE)", "signs": "too near zero to tell"}, "rates": {"about": "By transition-state theory, at kT/h over the highest in free energy of the top and the two sides, with no tunnelling, diffusion or count of equivalent paths. Where two fragments meet, a constant is per site, and is to be multiplied by both coverages. The adsorbate's atoms vibrate harmonically on a rigid slab, with imaginary modes and those under 50 cm⁻¹ raised to that, which understates the entropy of what is loosely bound.", "°C": [200, 300, 400], "forward": {"rev-vdW-DF2_zero_point_change_to_the_top_eV": 0.0, "rev-vdW-DF2_prefactor_over_the_top_at_300_°C_per_s": "1.5e+12", "log10_rate_constant_per_s": {"rev-vdW-DF2": [8.4, 9.0, 9.5], "r²SCAN+rVV10": [8.9, 9.5, 9.9], "optB88-vdW": [8.0, 8.7, 9.3], "RPBE": [7.9, 8.6, 9.2], "range": [1.0, 0.9, 0.7], "range_without_RPBE": [0.9, 0.8, 0.6]}}, "backward": {"rev-vdW-DF2_zero_point_change_to_the_top_eV": -0.02, "rev-vdW-DF2_prefactor_over_the_top_at_300_°C_per_s": "1.7e+12", "log10_rate_constant_per_s": {"rev-vdW-DF2": [7.8, 8.6, 9.2], "r²SCAN+rVV10": [6.1, 7.2, 8.0], "optB88-vdW": [8.5, 9.1, 9.6], "RPBE": [5.2, 6.5, 7.3], "range": [3.3, 2.6, 2.3], "range_without_RPBE": [2.4, 1.9, 1.6]}}}, "in_rev-vdW-DF2": {"apart": {"Al(CH3CH(CH2)CH3)(EtCp)*": "Al to 2 Al and 2 Ni; C to 1 Al", "Al(EtCp)*": "Al to 2 Al and 2 Ni", "CH3CH(CH2)CH3*": "C to 1 Al and 1 Ni"}, "along_the_path": {"before": {"eV_against_the_top_on_the_structures_mesh": -0.32, "parting_Al1–C2_Å": 2.03, "bonded": "Al to 2 Al and 2 Ni"}, "top": {"eV_against_the_top_on_the_structures_mesh": 0.0, "parting_Al1–C2_Å": 2.73, "bonded": "Al to 2 Al and 2 Ni; C to 1 Al"}, "after": {"eV_against_the_top_on_the_structures_mesh": -0.12, "parting_Al1–C2_Å": 3.55, "bonded": "Al to 2 Al and 2 Ni; C to 1 Al"}}, "at_the_top": {"bonds_to_the_slab_Å": {"Al1–Ni(s)": [2.41, 2.44], "Al1–Al(s)": [2.73, 2.82], "C2–Al(s)": [2.13]}, "own_bonds_Å": {"C2–C5": 1.54, "C5–C7": 1.53, "C5–C11": 1.53, "C15–C19": 1.53, "C19–C22": 1.5, "Al1–C23": 2.15, "C22–C23": 1.43, "Al1–C25": 2.17, "C23–C25": 1.45, "Al1–C27": 2.55, "C25–C27": 1.42, "C22–C29": 1.42, "C27–C29": 1.41}, "bader_charge_e": 0.06, "bader_charges_e": {"Al1": 1.54, "C2": -0.67, "C5": 0.07, "C7": 0.02, "C11": 0.02, "C15": 0.03, "C19": 0.05, "C22": -0.08, "C23": -0.36, "C25": -0.34, "C27": -0.11, "C29": -0.12}, "work_function_eV": {"clean": 4.87, "with_it": 4.24}, "d_band_centre_of_the_bonded_atoms_when_clean_eV": -1.54, "largest_move_of_a_slab_atom_Å": 0.27, "wavenumbers_cm-1": "78i 33 49 55 70 73 78 90 112 118 139 153 162 190 207 230 234 272 303 313 350 388 413 460 492 539 572 595 639 755 761 779 794 815 839 877 885 905 922 936 974 975 1003 1038 1039 1053 1056 1060 1133 1149 1165 1186 1221 1246 1266 1287 1302 1341 1343 1352 1357 1368 1370 1403 1422 1423 1431 1442 1445 1447 1451 1471 2652 2825 2854 2906 2916 2925 2938 2946 2966 2979 2986 2991 3002 3014 3117 3126 3134 3151", "structure_Å": "Al1 0.00 0.00 1.84; C2 1.70 -2.09 2.31; H3 2.80 -2.03 2.18; H4 1.51 -1.35 3.12; C5 1.33 -3.50 2.80; H6 1.33 -4.17 1.91; C7 2.39 -4.05 3.75; H8 2.48 -3.42 4.65; H9 3.38 -4.08 3.27; H10 2.14 -5.08 4.08; C11 -0.06 -3.60 3.42; H12 -0.83 -3.11 2.80; H13 -0.09 -3.13 4.42; H14 -0.36 -4.66 3.54; C15 -4.37 0.51 3.85; H16 -5.27 -0.12 3.92; H17 -4.54 1.23 3.04; H18 -4.27 1.07 4.79; C19 -3.13 -0.35 3.59; H20 -3.05 -1.14 4.36; H21 -3.27 -0.89 2.63; C22 -1.85 0.43 3.55; C23 -0.57 -0.08 3.91; H24 -0.39 -1.03 4.40; C25 0.41 0.98 3.73; H26 1.46 0.95 4.02; C27 -0.30 2.11 3.25; H28 0.14 3.06 2.97; C29 -1.67 1.77 3.13; H30 -2.45 2.43 2.75; Al(s) 1.29 -1.80 0.24; Al(s) -1.18 1.70 -0.07; Ni(s) 1.17 0.78 -0.15; Ni(s) -1.10 -0.81 -0.14"}}, "notes": ["Whatever has over nine atoms other than H is in a wider cell than the rest. Each energy is taken against its own cell's clean slab."], "run_times": ["a search for a fragment's poses with the learned potential PET-MAD (142 atoms): 1,389 s on 16 vCPUs (AMD EPYC).", "a search for a step's saddles with the learned potential PET-MAD (142 atoms): 1,508 s on 16 vCPUs (AMD EPYC).", "rev-vdW-DF2 search for a saddle and its ends in our DFT code, with the learned potential PET-MAD choosing the steps, 2 runs (142 atoms): 1,258 to 1,644 s each on 16 vCPUs (AMD EPYC).", "rev-vdW-DF2 relaxation of a slab in our DFT code (112 atoms): 39 s on 16 vCPUs (AMD EPYC).", "rev-vdW-DF2 single point on a slab in our DFT code, with a search for lower electronic states, 3 runs (112 to 142 atoms): 30 to 346 s each on 16 vCPUs (AMD EPYC).", "r²SCAN+rVV10 single point on a slab in our DFT code, with a search for lower electronic states, 2 runs (112 to 142 atoms): 181 to 257 s each on 16 vCPUs (AMD EPYC).", "optB88-vdW single point on a slab in our DFT code, with a search for lower electronic states, 2 runs (112 to 142 atoms): 49 to 115 s each on 16 vCPUs (AMD EPYC).", "RPBE single point on a slab in our DFT code, with a search for lower electronic states, 2 runs (112 to 142 atoms): 39 to 100 s each on 16 vCPUs (AMD EPYC, Intel Xeon).", "searches for saddles and their ends with a learned potential, and not DFT (142 atoms): 10 s on one shared H100.", "rev-vdW-DF2 force constants of an adsorbate by finite differences in our DFT code, 5 runs (142 atoms): 851 to 1,371 s each on 16 vCPUs (AMD EPYC, Intel Xeon)."]}